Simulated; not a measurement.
{"formula": "Li4MnPtO6", "space_group": "C2", "property": "Bader charges", "method": {"name": "r²SCAN+U (U = 1.7 eV on Mn), with Bader's analysis of the density", "program": "our DFT code", "known_error": "In our tests on over 100 crystals, our DFT code's and VASP's mean charges of an element differed by 0.01 e in the median, and by about 0.3 e at most, in perchlorates, where our DFT code's match a calculation with all the electrons."}, "notes": ["A Bader charge is not an oxidation state: in a salt it's usually smaller, and in an alloy it also counts how the atoms share the space.", "Our own script averages the atoms' charges, and gives any maximum of the density on a bond between two like atoms of a non-metal or metalloid to those atoms.", "The values leave out spin–orbit coupling.", "The remaining notes are on the crystal's structure and ground state.", "In our tests on oxides, the gap in r²SCAN with a U missed measured ones by 0.5 eV on average, and was about as often too wide as too narrow.", "r²SCAN+U can choose the wrong magnetic order, or give one to a crystal that really has none."], "caution": "The crystal's structure or ground state is in some doubt; see the notes after the results.", "structure": {"cell": {"a": 5.043, "b": 8.732, "c": 5.048, "beta": 109.55}, "sites": [["Li", "2a", 0, 0, 0], ["Li", "2a", 0, 0.3239, 0], ["Li", "2a", 0, 0.6565, 0], ["Li", "2b", 0, 0.161, 0.5], ["Mn", "2b", 0, 0.4939, 0.5], ["Pt", "2b", 0, 0.8275, 0.5], ["O", "4c", 0.227, 0.6529, 0.7316], ["O", "4c", 0.237, 0.4899, 0.2725], ["O", "4c", 0.2399, 0.3402, 0.73]], "relaxed_in": "r²SCAN+U (U = 1.7 eV on Mn)", "starting_structure": "a calculated one from the Open Quantum Materials Database"}, "values": {"mean_charges_e": {"Li": 0.9, "Mn": 1.98, "Pt": 1.53, "O": -1.19}, "mean_basin_volumes_Å3": {"Li": 2.9, "Mn": 6.6, "Pt": 12.2, "O": 12.4}}, "ground_state": {"method": "r²SCAN+U", "program": "our DFT code", "energy_above_hull_meV_per_atom": 5, "magnetic_order": "ferromagnetic", "kind_of_order_is_decided_in_this_method": false}, "notes_on_the_results": {"notes": ["The remaining notes are on the crystal's structure and ground state.", "The magnetic order is undecided, since the lowest states are too close to rank with confidence.", "The gap depends on the order: in r²SCAN+U and on the same k-points, another state, with opposed spins and no net moment, has a gap that is 0.27 eV wider."]}, "run_times": {"this_property": ["Our DFT code, r²SCAN+U single point with Bader charges (12 atoms, 8×8×8 k-mesh, spin-polarised): 73 s on 16 vCPUs (Intel Xeon)."]}}